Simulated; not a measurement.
{"formula": "MgCd4O5", "space_group": "I4/m", "property": "effective masses", "method": {"name": "r²SCAN without spin–orbit coupling or phonons, as the bare bands' conductivity masses, averaged over each edge's carriers at 300 K", "program": "The DFT code and BoltzTraP2 26.3.1"}, "notes": ["A carrier's mass is the harmonic mean over directions.", "The distance to the next band is the least at one k-point, among the states within 0.1 eV of the edge.", "Coordinates of k are in the reciprocal axes of the conventional cell.", "The remaining notes are on the crystal's structure and ground state.", "The gap of an oxide of Zn, Cd, In or tetravalent Sn in r²SCAN is often half the real one."], "caution": "Some of these results are doubtful; see the notes after them.", "values": {"electron_mass_mₑ": 0.19, "electron_masses_by_direction_mₑ": {"in the ab plane": 0.19, "along c": 0.19}, "electron_density_of_states_mass_mₑ": 0.18, "effective_density_of_conduction_states_at_300_K_per_cm3": 2e+18, "conduction_bottom_at": "Γ", "distance_to_the_next_conduction_band_eV": "over 5", "hole_mass_mₑ": 1.4, "hole_masses_by_direction_mₑ": {"in the ab plane": 3.3, "along c": 0.68}, "hole_density_of_states_mass_mₑ": 6.8, "effective_density_of_valence_states_at_300_K_per_cm3": 4.4e+20, "valence_top_at": "near k = (0.52, 0.44, 0.44)", "distance_to_the_next_valence_band_eV": 0.0}, "structure": {"cell": {"a": 7.316, "c": 4.623}, "sites": [["Mg", "2a", 0, 0, 0], ["Cd", "8h", 0.2016, 0.4023, 0], ["O", "2b", 0, 0, 0.5], ["O", "8h", 0.0878, 0.7193, 0]], "relaxed_in": "r²SCAN", "starting_structure": "a calculated one from the Alexandria database"}, "ground_state": {"method": "r²SCAN", "program": "dft", "energy_above_hull_meV_per_atom": 45, "magnetic_order": "none"}, "notes_on_the_results": {"notes": ["Electrons, whose edge lies at Γ: 0.19 mₑ in the ab plane and 0.19 along c, with a harmonic mean of 0.19. Their density-of-states mass, with all bands and valleys, is 0.18 mₑ. At the edge's own wavevector, the next band lies 5.95 eV higher. Among the states within 0.1 eV of the edge, that vertical distance falls to about 5.67 eV.", "The gap of these bands, 0.54 eV, is well under HSE06's with spin–orbit coupling, 1.33, so a light band's mass is probably too light."], "on_the_method": {"known_error": "These bands' gap is far from HSE06's, which our tests don't cover, and a light band's mass can then be off by a factor of two or more."}}, "run_times": {"this_property": ["r²SCAN single point with band energies, 2 runs (10 atoms, 180 k-points): 6 s (bands at 1 k-point) and 8 s (bands at 60 k-points) on 4 vCPUs (AMD EPYC).", "r²SCAN single point with band energies, 5 runs (10 atoms, 180 k-points): from 7 s (bands at 252 k-points) to 10 s (bands at 320 k-points) on 16 vCPUs (AMD EPYC), summing to 42 s.", "BoltzTraP2, band interpolation and Boltzmann transport (10 atoms, 3 bands, 769 irreducible k-points): 37 s on 4 vCPUs (AMD EPYC).", "Together these used 15 vCPU-minutes."]}}